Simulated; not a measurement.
{"formula": "La2SnS5", "space_group": "Pbam", "property": "shifts of the vibrations at Γ with pressure", "method": {"name": "harmonic modes at Γ, from force constants by perturbation theory in r²SCAN, in cells with 1% less and more volume, with the shape and atoms relaxed", "program": "The DFT code, with our own scripts for the modes and their slopes", "known_error": "In our tests on 14 insulators without moments, half of 62 measured slopes, all under 10 cm⁻¹ per GPa, were met within 0.4, and nine in ten within 1.1."}, "notes": ["A Grüneisen parameter is −d ln ν/d ln V, and a slope is that times the frequency over the bulk modulus, both at zero pressure and 0 K.", "Under 50 cm⁻¹ neither a Grüneisen parameter nor a slope counts as a value, since a small error in the forces can change them much.", "In our tests, two codes' Grüneisen parameters differed by up to 0.15 for lines above 170 cm⁻¹, and mostly by up to 0.4 for those from 90 to 150, and none under 90 was compared. For a line near 90 cm⁻¹ that pressure softens fast, they were −5.9 and −4.4.", "Polar modes are taken at their transverse frequencies.", "The values leave out spin–orbit coupling."], "caution": "The crystal's structure or ground state is in some doubt; see the notes after the results.", "values": {"highest_mode_slope_cm-1_per_GPa": 4.2, "highest_mode_gruneisen_parameter": 0.98, "least_gruneisen_parameter_of_modes_from_50_cm-1": 0.7, "modes": [{"frequency_cm-1": 49, "symmetry": "Ag", "allowed_in": "Raman", "gruneisen_parameter": null, "slope_cm-1_per_GPa": null, "kinetic_energy_and_motion": "La 86%"}, {"frequency_cm-1": 59, "symmetry": "B3u", "allowed_in": "infrared", "gruneisen_parameter": 3.2, "slope_cm-1_per_GPa": 2.5, "kinetic_energy_and_motion": "La 56%, Sn 26%, S 19%"}, {"frequency_cm-1": 67, "symmetry": "Au", "allowed_in": "neither Raman nor infrared", "gruneisen_parameter": 1.3, "slope_cm-1_per_GPa": 1.1, "kinetic_energy_and_motion": "Sn 72%, S 17%"}, {"frequency_cm-1": 69, "symmetry": "B2u", "allowed_in": "infrared", "gruneisen_parameter": 1.4, "slope_cm-1_per_GPa": 1.2, "kinetic_energy_and_motion": "Sn 54%, S 33%"}, {"frequency_cm-1": 79, "symmetry": "B1u", "allowed_in": "infrared", "gruneisen_parameter": 1.2, "slope_cm-1_per_GPa": 1.2, "kinetic_energy_and_motion": "Sn 62%, La 30%"}, {"frequency_cm-1": 81, "symmetry": "Au", "allowed_in": "neither Raman nor infrared", "gruneisen_parameter": 2.5, "slope_cm-1_per_GPa": 2.7, "kinetic_energy_and_motion": "La 81%"}, {"frequency_cm-1": 86, "symmetry": "B2g", "allowed_in": "Raman", "gruneisen_parameter": 1.4, "slope_cm-1_per_GPa": 1.6, "kinetic_energy_and_motion": "La 89%"}, {"frequency_cm-1": 90, "symmetry": "B3u", "allowed_in": "infrared", "gruneisen_parameter": 3.2, "slope_cm-1_per_GPa": 3.7, "kinetic_energy_and_motion": "La 43%, Sn 30%, S 27%"}, {"frequency_cm-1": 93, "symmetry": "B2u", "allowed_in": "infrared", "gruneisen_parameter": 2.5, "slope_cm-1_per_GPa": 3.0, "kinetic_energy_and_motion": "La 44%, Sn 31%, S 25%"}, {"frequency_cm-1": 103, "symmetry": "B3g", "allowed_in": "Raman", "gruneisen_parameter": 2.4, "slope_cm-1_per_GPa": 3.2, "kinetic_energy_and_motion": "La 100%"}, {"frequency_cm-1": 111, "symmetry": "B2u", "allowed_in": "infrared", "gruneisen_parameter": 3.4, "slope_cm-1_per_GPa": 4.9, "kinetic_energy_and_motion": "La 63%, S 33%"}, {"frequency_cm-1": 115, "symmetry": "B3u", "allowed_in": "infrared", "gruneisen_parameter": 1.3, "slope_cm-1_per_GPa": 2.0, "kinetic_energy_and_motion": "Sn 39%, La 36%, S 25%"}, {"frequency_cm-1": 120, "symmetry": "B1g", "allowed_in": "Raman", "gruneisen_parameter": 2.5, "slope_cm-1_per_GPa": 3.9, "kinetic_energy_and_motion": "La 96%"}, {"frequency_cm-1": 135, "symmetry": "Ag", "allowed_in": "Raman", "gruneisen_parameter": 1.0, "slope_cm-1_per_GPa": 1.7, "kinetic_energy_and_motion": "La 74%, S 26%"}, {"frequency_cm-1": 136, "symmetry": "B1g", "allowed_in": "Raman", "gruneisen_parameter": 2.0, "slope_cm-1_per_GPa": 3.6, "kinetic_energy_and_motion": "La 70%, S 30%"}, {"frequency_cm-1": 149, "symmetry": "B3u", "allowed_in": "infrared", "gruneisen_parameter": 0.7, "slope_cm-1_per_GPa": 1.4, "kinetic_energy_and_motion": "S 76%, Sn 23%"}, {"frequency_cm-1": 154, "symmetry": "B1g", "allowed_in": "Raman", "gruneisen_parameter": 1.8, "slope_cm-1_per_GPa": 3.5, "kinetic_energy_and_motion": "S 74%, La 26%"}, {"frequency_cm-1": 156, "symmetry": "B2u", "allowed_in": "infrared", "gruneisen_parameter": 0.9, "slope_cm-1_per_GPa": 1.9, "kinetic_energy_and_motion": "S 74%, Sn 19%"}, {"frequency_cm-1": 158, "symmetry": "Ag", "allowed_in": "Raman", "gruneisen_parameter": 2.5, "slope_cm-1_per_GPa": 5.1, "kinetic_energy_and_motion": "S 65%, La 35%"}, {"frequency_cm-1": 187, "symmetry": "B1u", "allowed_in": "infrared", "gruneisen_parameter": 2.38, "slope_cm-1_per_GPa": 5.8, "kinetic_energy_and_motion": "S 78%"}, {"frequency_cm-1": 187, "symmetry": "B3u", "allowed_in": "infrared", "gruneisen_parameter": 1.33, "slope_cm-1_per_GPa": 3.2, "kinetic_energy_and_motion": "S 81%, Sn 17%"}, {"frequency_cm-1": 187, "symmetry": "B2u", "allowed_in": "infrared", "gruneisen_parameter": 0.85, "slope_cm-1_per_GPa": 2.1, "kinetic_energy_and_motion": "S 60%, Sn 30%"}, {"frequency_cm-1": 190, "symmetry": "Au", "allowed_in": "neither Raman nor infrared", "gruneisen_parameter": 2.13, "slope_cm-1_per_GPa": 5.3, "kinetic_energy_and_motion": "S 94%"}, {"frequency_cm-1": 193, "symmetry": "B3g", "allowed_in": "Raman", "gruneisen_parameter": 1.94, "slope_cm-1_per_GPa": 4.9, "kinetic_energy_and_motion": "S 100%"}, {"frequency_cm-1": 197, "symmetry": "B2g", "allowed_in": "Raman", "gruneisen_parameter": 2.3, "slope_cm-1_per_GPa": 5.9, "kinetic_energy_and_motion": "S 89%"}, {"frequency_cm-1": 207, "symmetry": "B2u", "allowed_in": "infrared", "gruneisen_parameter": 2.14, "slope_cm-1_per_GPa": 5.8, "kinetic_energy_and_motion": "S 90%"}, {"frequency_cm-1": 219, "symmetry": "B3u", "allowed_in": "infrared", "gruneisen_parameter": 1.9, "slope_cm-1_per_GPa": 5.4, "kinetic_energy_and_motion": "S 94%"}, {"frequency_cm-1": 222, "symmetry": "Au", "allowed_in": "neither Raman nor infrared", "gruneisen_parameter": 1.63, "slope_cm-1_per_GPa": 4.7, "kinetic_energy_and_motion": "S 89%; stretches Sn–S"}, {"frequency_cm-1": 223, "symmetry": "Ag", "allowed_in": "Raman", "gruneisen_parameter": 1.79, "slope_cm-1_per_GPa": 5.2, "kinetic_energy_and_motion": "S 96%"}, {"frequency_cm-1": 226, "symmetry": "B2g", "allowed_in": "Raman", "gruneisen_parameter": 1.6, "slope_cm-1_per_GPa": 4.7, "kinetic_energy_and_motion": "S 100%; stretches Sn–S"}, {"frequency_cm-1": 226, "symmetry": "B1u", "allowed_in": "infrared", "gruneisen_parameter": 1.56, "slope_cm-1_per_GPa": 4.6, "kinetic_energy_and_motion": "S 91%; stretches Sn–S"}, {"frequency_cm-1": 228, "symmetry": "B3g", "allowed_in": "Raman", "gruneisen_parameter": 1.63, "slope_cm-1_per_GPa": 4.8, "kinetic_energy_and_motion": "S 100%; stretches Sn–S"}, {"frequency_cm-1": 245, "symmetry": "B3u", "allowed_in": "infrared", "gruneisen_parameter": 1.21, "slope_cm-1_per_GPa": 3.9, "kinetic_energy_and_motion": "S 75%, Sn 25%; stretches Sn–S"}, {"frequency_cm-1": 247, "symmetry": "Ag", "allowed_in": "Raman", "gruneisen_parameter": 1.12, "slope_cm-1_per_GPa": 3.6, "kinetic_energy_and_motion": "S 100%; stretches Sn–S"}, {"frequency_cm-1": 255, "symmetry": "B2u", "allowed_in": "infrared", "gruneisen_parameter": 1.07, "slope_cm-1_per_GPa": 3.5, "kinetic_energy_and_motion": "S 78%, Sn 21%; stretches Sn–S"}, {"frequency_cm-1": 261, "symmetry": "B1g", "allowed_in": "Raman", "gruneisen_parameter": 1.17, "slope_cm-1_per_GPa": 4.0, "kinetic_energy_and_motion": "S 99%"}, {"frequency_cm-1": 272, "symmetry": "B3u", "allowed_in": "infrared", "gruneisen_parameter": 1.17, "slope_cm-1_per_GPa": 4.2, "kinetic_energy_and_motion": "S 91%; stretches Sn–S"}, {"frequency_cm-1": 281, "symmetry": "B1u", "allowed_in": "infrared", "gruneisen_parameter": 1.8, "slope_cm-1_per_GPa": 6.6, "kinetic_energy_and_motion": "S 94%"}, {"frequency_cm-1": 282, "symmetry": "B1g", "allowed_in": "Raman", "gruneisen_parameter": 0.95, "slope_cm-1_per_GPa": 3.5, "kinetic_energy_and_motion": "S 93%; stretches Sn–S"}, {"frequency_cm-1": 283, "symmetry": "Au", "allowed_in": "neither Raman nor infrared", "gruneisen_parameter": 1.72, "slope_cm-1_per_GPa": 6.4, "kinetic_energy_and_motion": "S 94%"}, {"frequency_cm-1": 286, "symmetry": "B2u", "allowed_in": "infrared", "gruneisen_parameter": 1.04, "slope_cm-1_per_GPa": 3.9, "kinetic_energy_and_motion": "S 80%, Sn 19%; stretches Sn–S"}, {"frequency_cm-1": 297, "symmetry": "B1g", "allowed_in": "Raman", "gruneisen_parameter": 1.0, "slope_cm-1_per_GPa": 3.9, "kinetic_energy_and_motion": "S 100%; stretches Sn–S"}, {"frequency_cm-1": 303, "symmetry": "Ag", "allowed_in": "Raman", "gruneisen_parameter": 1.0, "slope_cm-1_per_GPa": 3.9, "kinetic_energy_and_motion": "S 100%; stretches Sn–S"}, {"frequency_cm-1": 304, "symmetry": "B2u", "allowed_in": "infrared", "gruneisen_parameter": 1.15, "slope_cm-1_per_GPa": 4.5, "kinetic_energy_and_motion": "S 98%"}, {"frequency_cm-1": 325, "symmetry": "B3u", "allowed_in": "infrared", "gruneisen_parameter": 0.98, "slope_cm-1_per_GPa": 4.2, "kinetic_energy_and_motion": "S 84%; stretches Sn–S"}], "bulk_modulus_GPa": 77, "percent_change_of_axes_for_1_percent_of_volume": {"a": 0.49, "b": 0.33, "c": 0.18}}, "structure": {"cell": {"a": 7.978, "b": 11.352, "c": 4.024}, "sites": [["La", "4g", 0.0742, 0.3312, 0], ["Sn", "2b", 0, 0, 0.5], ["S", "2d", 0, 0.5, 0.5], ["S", "4g", 0.1867, 0.0697, 0], ["S", "4h", 0.1431, 0.7987, 0.5]], "relaxed_in": "r²SCAN", "starting_structure": "a calculated one from the Materials Project"}, "ground_state": {"method": "r²SCAN", "program": "dft", "energy_above_hull_meV_per_atom": 0, "magnetic_order": "none"}, "notes_on_the_results": {"notes": ["A separate calculation of its harmonic spectrum, by frozen waves, found no imaginary mode at its own wavevectors.", "The remaining notes are on the crystal's structure and ground state.", "In r²SCAN, a gap as narrow as this crystal's is often half the real one, or less."]}, "run_times": {"this_property": ["r²SCAN relaxation in a fixed cell, 8 runs (16 atoms, 120 k-points): from 10 s (2 steps) to 20 s (5 steps) on 16 vCPUs (AMD EPYC), summing to 1.9 min.", "r²SCAN DFPT Γ-point phonons with their ground state, 4 runs (16 atoms): from 51 s (120 k-points) to 4.2 min (432 k-points) on 16 vCPUs (AMD EPYC), summing to 13 min.", "Together these used 3.9 vCPU-hours."]}}